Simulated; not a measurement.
{"formula": "NdHg2", "space_group": "P6/mmm", "property": "magnetic ground state among collinear orders", "method": {"name": "r²SCAN", "program": "our DFT code", "known_error": "On metals with no moment on V to Ni or in an f shell in our tests, it told rightly whether a magnet has a net moment or is an antiferromagnet in 4 of 7, gave moments to 7 of 18 that have no magnetic order, and made weak magnets' moments several times too large. Its competing phases and elements may have used one too. Put on one zero, their energies agreed within 0.13 meV per atom in nine of ten, but about one magnetic run in fifty ended in another state."}, "notes": ["The values leave out spin–orbit coupling.", "A measured crystal that otherwise matches it is reported with a distortion to a lower symmetry, which the calculated one lacks.", "Nd is calculated as trivalent, with its 4f electrons held in the core, so their moment and levels are left out. Its PAW file is pslibrary's, regenerated with an added f projector that was set by agreement with VASP.", "The ground state's values with spin–orbit coupling are our DFT code's without it, plus the changes that VASP finds in r²SCAN, since our DFT code can't add it with our PAW files that hold 4f electrons in the core."], "values": {"magnetic_order_without_4f_moments": "none", "kind_of_order_is_decided_in_this_method": true, "net_moment_without_4f_moments_μB_per_formula_unit": 0.0}, "structure": {"cell": {"a": 4.952, "c": 3.577}, "sites": [["Nd", "1a", 0, 0, 0], ["Hg", "2d", "1/3", "2/3", 0.5]], "relaxed_in": "r²SCAN", "starting_structure": "a measured one from the Crystallography Open Database"}, "ground_state": {"method": "r²SCAN", "program": "our DFT code", "energy_above_hull_meV_per_atom": 0}, "notes_on_the_results": {"notes": ["The crystal's relaxation began in space group P-3m1 with 3 atoms in the primitive cell, and ended within 0.03 Å of the higher symmetry of space group P6/mmm.", "No lower state came from starting with parallel or opposed spins."]}}